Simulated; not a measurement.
{"formula": "SrLaAu2", "space_group": "Fm-3m", "property": "relaxed structure and formation energy", "method": {"name": "r²SCAN", "program": "dft", "known_error": "On alloys and other crystals with few anions or none in our tests, it missed measured formation enthalpies by 0.05 eV per atom and volumes by 1.5% on average. Its competing phases and elements may have used any of our builds. Put on one zero, their energies agreed within 0.13 meV per atom in nine of ten, but about one magnetic run in fifty ended in another state."}, "notes": ["A learned potential took the relaxation's first steps, and DFT finished it. No distortion of lower symmetry was looked for, except any that an order of spins or orbitals brings, so the crystal may be unstable against one.", "The values with spin–orbit coupling rest on a further run, with no atom moved. All the others leave it out.", "The hull is built from a list of measured and predicted phases of these elements, in the same method. Most of those were relaxed by a learned potential and then loosely by DFT, which in a few left the potential's cell as it was.", "In our tests the cohesive energies of 22 transition metals missed by 0.4 eV per atom on average, and a compound carries its elements' errors in proportion.", "The states at the Fermi level are averaged over about 0.1 eV.", "The formation energy is relative to fcc Sr (ferromagnetic in r²SCAN, unlike the real metal; the moments lower that metal by about 8 meV per Sr atom), double hcp La and fcc Au."], "structure": {"cell": {"a": 7.551}, "sites": [["Sr", "4a", 0, 0, 0], ["La", "4b", 0.5, 0.5, 0.5], ["Au", "8c", 0.25, 0.25, 0.25]], "relaxed_in": "r²SCAN", "before_relaxation": {"source": "a calculated one from the Alexandria database", "space_group": "Fm-3m", "cell": {"a": 7.595}, "sites": [["Sr", "4a", 0, 0, 0], ["La", "4b", 0.5, 0.5, 0.5], ["Au", "8c", 0.25, 0.25, 0.25]]}}, "values": {"formation_energy_eV_per_atom": -0.809, "energy_above_hull_meV_per_atom": 51, "cohesive_energy_eV_per_atom": 3.95, "band_gap_eV": 0.0, "states_at_fermi_level_per_eV_per_atom": 0.77, "unenhanced_sommerfeld_coefficient_mJ_per_K2_per_mol_of_atoms": 1.82, "density_g_per_cm3": 9.57, "volume_Å3_per_atom": 26.91, "magnetic_order": "none", "formation_energy_with_spin_orbit_eV_per_atom": -0.816, "band_gap_with_spin_orbit_eV": 0.0, "states_at_fermi_level_with_spin_orbit_per_eV_per_atom": 0.81, "dimensions_of_bonding": 3, "is_polar": false, "nearest_neighbours_Å": {"La–Au": 3.27, "Sr–Au": 3.27}, "neighbours": {"Sr": "8 Au at 3.27 Å and 6 La at 3.78 Å", "La": "8 Au at 3.27 Å and 6 Sr at 3.78 Å", "Au": "4 La at 3.27 Å and 4 Sr at 3.27 Å"}, "shortest_distances_of_other_pairs_Å": {"Au–Au": 3.78}, "lowest_mixture_of_other_formulas": [{"formula": "LaAu", "space_group": "Cmcm", "share_of_atoms": 0.5, "formation_energy_eV_per_atom": -0.9, "structure_is_from": "the Materials Project"}, {"formula": "SrAu", "space_group": "P2_1/m", "share_of_atoms": 0.5, "formation_energy_eV_per_atom": -0.822, "structure_is_from": "the Materials Project"}], "energy_above_that_mixture_meV_per_atom": 51}, "notes_on_the_results": {"notes": ["Another structure of this formula, one from Alexandria in space group Amm2, lies 28 meV per atom below the crystal. That structure has a formation energy of −0.837 eV per atom and 28.4 Å³ per atom, and is listed with 4 atoms in its primitive cell. On its own mesh of k-points, that structure's gap is zero in r²SCAN.", "The relaxed crystal is itself among the listed phases, one built by analogy with a form of CaLaAu₂.", "No lower state came from starting with parallel or opposed spins."]}, "run_times": {"relaxation_and_ground_state": ["The learned potential PET-MAD, first guess at the structure, which DFT may not use (4 atoms): 11 s on 4 vCPUs (AMD EPYC).", "r²SCAN single point, 9 runs: from 6 s (4 atoms, 432 k-points, light settings) to 34 s (8 atoms, 256 k-points, spin-polarised, light settings) on 4 vCPUs (Intel Xeon), summing to 1.9 min.", "r²SCAN relaxation, 2 runs (4 atoms, 4 steps): 9 s (7×7×7 k-mesh) and 22 s (2,000 k-points) on 4 vCPUs (Intel Xeon).", "r²SCAN single point with band energies (4 atoms, 432 k-points, bands at 72 k-points): 11 s on 4 vCPUs (Intel Xeon).", "r²SCAN single point with density of states (4 atoms, 11×11×11 k-mesh): 12 s on 4 vCPUs (Intel Xeon).", "r²SCAN+SOC single point with density of states (4 atoms, 11×11×11 k-mesh): 12 s on 16 vCPUs (Intel Xeon).", "Together these used 15 vCPU-minutes."]}}